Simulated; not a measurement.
{"formula": "C13H12Br2N4OZn", "space_group": "P-1", "property": "effective masses", "method": {"name": "r²SCAN+rVV10 without spin–orbit coupling or phonons, as the bare bands' conductivity masses, averaged over each edge's carriers at 300 K", "program": "The DFT code and BoltzTraP2 26.3.1"}, "notes": ["A carrier's mass is the harmonic mean over directions.", "The distance to the next band is the least at one k-point, among the states within 0.1 eV of the edge.", "Coordinates of k are in the reciprocal axes of the conventional cell."], "caution": "The crystal's structure or ground state is in some doubt; see the notes after the results.", "structure": {"cell": {"a": 7.401, "b": 7.628, "c": 14.748, "alpha": 93.75, "beta": 103.06, "gamma": 115.43}, "sites": [["Zn", "2i", 0.2011, 0.2106, 0.2611], ["C", "2i", 0.1516, 0.3541, 0.6258], ["C", "2i", 0.2353, 0.5446, 0.9803], ["C", "2i", 0.2727, 0.6412, 0.9058], ["C", "2i", 0.2995, 0.1175, 0.4696], ["C", "2i", 0.2937, 0.6057, 0.4797], ["C", "2i", 0.3561, 0.4948, 0.1438], ["C", "2i", 0.3651, 0.5149, 0.64], ["C", "2i", 0.3699, 0.7197, 0.4147], ["C", "2i", 0.3927, 0.6063, 0.0653], ["C", "2i", 0.382, 0.1435, 0.0033], ["C", "2i", 0.4231, 0.139, 0.56], ["C", "2i", 0.4133, 0.2338, 0.9267], ["C", "2i", 0.4278, 0.6359, 0.569], ["O", "2i", 0.1785, 0.3539, 0.1361], ["N", "2i", 0.3711, 0.2253, 0.4068], ["N", "2i", 0.461, 0.7931, 0.916], ["N", "2i", 0.4718, 0.4448, 0.784], ["N", "2i", 0.4866, 0.4449, 0.2832], ["H", "2i", 0.0687, 0.4061, 0.6645], ["H", "2i", 0.0865, 0.4179, 0.9714], ["H", "2i", 0.0627, 0.3054, 0.5515], ["H", "2i", 0.1605, 0.2306, 0.6565], ["H", "2i", 0.1583, 0.6038, 0.8381], ["H", "2i", 0.1359, 0.0111, 0.4462], ["H", "2i", 0.1342, 0.491, 0.4597], ["H", "2i", 0.2361, 0.0225, 0.0045], ["H", "2i", 0.2701, 0.6983, 0.3444], ["H", "2i", 0.2881, 0.1838, 0.8618], ["H", "2i", 0.3577, 0.0483, 0.6091], ["H", "2i", 0.4912, 0.8634, 0.8601], ["Br", "2i", 0.1152, 0.8235, 0.7069], ["Br", "2i", 0.1892, 0.9096, 0.1878]], "relaxed_in": "r²SCAN+rVV10", "starting_structure": "a measured one from the Crystallography Open Database"}, "values": {"electron_mass_mₑ": 5.3, "electron_masses_by_direction_mₑ": {"at 10° from [01−1]": 2.5, "at 32° from [011]": 7.9, "at 11° from a": 21}, "electron_density_of_states_mass_mₑ": 6.7, "effective_density_of_conduction_states_at_300_K_per_cm3": 4.3e+20, "conduction_bottom_at": "near k = (0.22, 0.14, −0.48)", "distance_to_the_next_conduction_band_eV": 0.02, "hole_mass_mₑ": 6.0, "hole_masses_by_direction_mₑ": {"at 7° from c": 2.5, "at 14° from b": 15, "at 10° from the normal to the bc plane": 34}, "hole_density_of_states_mass_mₑ": 8.3, "effective_density_of_valence_states_at_300_K_per_cm3": 6e+20, "valence_top_at": "zone-boundary point k = (0.5, −0.5, 0)", "distance_to_the_next_valence_band_eV": 0.02}, "ground_state": {"method": "r²SCAN+rVV10", "program": "dft", "energy_above_hull_meV_per_atom": 232, "magnetic_order": "none"}, "notes_on_the_results": {"notes": ["The remaining notes are on the crystal's structure and ground state.", "In our tests on crystals of molecules, so narrow a gap in r²SCAN+rVV10 was typically 25 to 40% narrower than HSE06's, which may itself be too narrow."], "on_the_method": {"known_error": "We have no test on crystals of molecules or on bands as narrow as its electrons' and holes', whose masses depend strongly on the functional, and whose real carriers often hop as small polarons."}}, "run_times": {"this_property": ["r²SCAN+rVV10 single point with band energies, 6 runs (66 atoms, 18 k-points): from 15 s (bands at 2 k-points) to 2.8 min (bands at 320 k-points) on 16 vCPUs (Intel Xeon), summing to 8.6 min.", "BoltzTraP2, band interpolation and Boltzmann transport (66 atoms, 4 bands, 563 irreducible k-points): 6 s on 4 vCPUs (AMD EPYC).", "Together these used 2.3 vCPU-hours."]}}